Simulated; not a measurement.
{"formula": "YCoRuB2", "space_group": "I-4m2", "property": "orbital make-up of the electronic states", "method": {"name": "r²SCAN, with Löwdin's projections of the states", "program": "our DFT code", "known_error": "In our tests on 61 crystals, our DFT code and VASP agreed within 0.05 eV on a centre and 1 point on a share nine times in ten, but another choice of orbitals often changes a share by 10 to 60% of itself, and typically moves a centre by 0.1 eV, or by 0.3 for an early metal's d and 0.7 for a metal's p."}, "notes": ["Our DFT code projects the states on free atoms' orbitals, made orthogonal by Löwdin's method, and our own script averages over energy, so counts and shares are approximate.", "A shell's centre is the mean energy of the middle 80% of its filled states, over all its element's atoms, and its marks are the means around their 10% and 90% points. Its count includes its share of the bonds, so a formally empty shell has one too.", "Energies are from the Fermi level, and states are counted down to −12 eV, or −17 for Y 4d and B 2p. A shell may have gaps between its marks, so its centre is a mean and needn't be a level. Weight in a distant band can pull a mark far out, and the centre too.", "Densities of states are of both spins, and are converged to about 5%, except beside narrow peaks and in dips. Those at the Fermi level are averaged over about 0.1 eV, so beside a steep edge they take in its tail.", "The rest of the states lies in shells that aren't named, such as most elements' outer s, or in no orbital, as between the atoms. Most metals' empty p shells aren't projected on, so their neighbours' counts and shares take in part of that weight.", "The d shell of Y is wide enough to take in part of the neighbours' states, so its weight in the filled states and at the Fermi level can be too high.", "The remaining notes are on the crystal's structure and ground state.", "r²SCAN puts the magnetic metals Cr, Fe and Co too low in energy beside many of their compounds, so one that has been made can seem unstable, most of all where that element is among its competing phases."], "values": {"filled_shells": {"Y 4d": {"electrons_per_atom": 1.9, "centre_eV": -2.91, "lower_mark_eV": -7.5, "upper_mark_eV": -0.5}, "Co 3d": {"electrons_per_atom": 7.9, "centre_eV": -1.83, "lower_mark_eV": -4.1, "upper_mark_eV": -0.6}, "Ru 4d": {"electrons_per_atom": 7.3, "centre_eV": -3.37, "lower_mark_eV": -6.4, "upper_mark_eV": -0.9}, "B 2p": {"electrons_per_atom": 2.5, "centre_eV": -3.42, "lower_mark_eV": -5.6, "upper_mark_eV": -1.3}}, "states_at_the_fermi_level_per_eV_per_atom": 0.2, "mean_states_per_eV_per_atom_in_ranges_from_the_fermi_level": {"−1.5 to 0 eV": 0.86, "−0.3 to 0 eV": 0.34, "0 to 0.3 eV": 0.27, "0 to 1.5 eV": 0.35}, "shares_at_the_fermi_level_percent": {"Co 3d": 33, "Ru 4d": 21, "Y 4d": 21, "B 2p": 20, "the rest": 6}, "states_at_the_fermi_level_per_eV_per_atom_of_its_element": {"Y 4d": 0.21, "Co 3d": 0.33, "Ru 4d": 0.21, "B 2p": 0.098}}, "structure": {"cell": {"a": 3.737, "c": 9.411}, "sites": [["Y", "2a", 0, 0, 0], ["Co", "2c", 0, 0.5, 0.25], ["Ru", "2d", 0, 0.5, 0.75], ["B", "4e", 0, 0, 0.3395]], "relaxed_in": "r²SCAN", "starting_structure": "a calculated one from the Alexandria database"}, "ground_state": {"method": "r²SCAN", "program": "our DFT code", "energy_above_hull_meV_per_atom": 36, "magnetic_order": "none"}, "notes_on_the_results": {"notes": ["Within 1.5 eV of the Fermi level the density of states, per eV and atom and averaged over about 0.1 eV, is highest (1.31) at −0.60 eV. It stays above half of that from −1.93 to −0.38 eV, which reaches beyond those 1.5 eV. Within 1.5 eV of the Fermi level it is lowest (0.19) at +0.05 eV."]}, "run_times": {"this_property": ["Our DFT code, r²SCAN single point with density of states (5 atoms, 10×10×10 k-mesh, 19×19×19 k-mesh for the density of states): 43 s on 4 vCPUs (AMD EPYC)."]}}